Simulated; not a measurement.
{"formula": "Sr2BiInTe5", "space_group": "Cmc2_1", "property": "refractive index and optical absorption", "method": {"name": "r²SCAN with spin–orbit coupling, by independent particles, with the shift that would give HSE06's gap without the coupling, and without excitons, local fields or phonons", "program": "dft", "known_error": "In our tests it missed 15 measured gaps of compounds of Tl, Pb or Bi by 0.4 eV on average, mostly too low, and eight refractive indices were 4% too high."}, "notes": ["Each transition is smeared by 0.1 eV, which limits how well an onset is placed.", "The remaining notes are on the crystal's structure and ground state.", "Without spin–orbit coupling, the gap in r²SCAN+rVV10 of a compound of Pb, Bi or Po can be far wider than the real one, as it is in PbTe and Bi₂Te₃.", "With spin–orbit coupling a gap in r²SCAN+rVV10 is usually too narrow, so it needn't be nearer the real one than the gap without."], "caution": "Some of these results are doubtful; see the notes after them.", "structure": {"cell": {"a": 4.483, "b": 19.969, "c": 13.857}, "sites": [["Sr", "4a", 0, 0.1118, 0], ["Sr", "4a", 0, 0.1276, 0.3664], ["Bi", "4a", 0, 0.2144, 0.6586], ["In", "4a", 0, 0.439, 0.2404], ["Te", "4a", 0, 0.0469, 0.6203], ["Te", "4a", 0, 0.2812, 0.0058], ["Te", "4a", 0, 0.3081, 0.3231], ["Te", "4a", 0, 0.3619, 0.6806], ["Te", "4a", 0, 0.495, 0.9138]], "relaxed_in": "r²SCAN+rVV10", "starting_structure": "a calculated one from the Alexandria database"}, "values": {"refractive_index_at_long_wavelengths": 3.36, "electronic_permittivity": 11.3, "refractive_index_at_589_nm": 3.76, "refractive_index_at_589_nm_by_polarisation": {"along a": 3.34, "along b": 3.87, "along c": 4.08}, "birefringence_at_long_wavelengths": 0.393, "birefringence_at_589_nm": 0.739, "abbe_number": null, "onset_of_direct_absorption_at_1_per_μm_eV": 1.26, "onset_above_band_gap_eV": 0.09, "onset_of_direct_absorption_at_10_per_μm_eV": 1.58, "direct_absorption_at_589_nm_per_μm": 23, "efficiency_of_an_ideal_solar_cell_0.5_μm_thick_by_direct_absorption_percent": 30.4}, "ground_state": {"method": "r²SCAN+rVV10", "program": "dft", "energy_above_hull_meV_per_atom": 13, "magnetic_order": "none"}, "notes_on_the_results": {"notes": ["Every transition is moved up by 0.28 eV, which without the coupling would make the least direct gap 1.47 eV, as in HSE06. The coupling narrows r²SCAN's least direct gap by 0.26 eV, to 0.94 eV, which the shift makes 1.21 eV. It narrows r²SCAN's band gap by 0.21 eV, and the same change turns the 1.38 eV in HSE06 into 1.17 eV.", "The absorption at 589 nm is rough: near that height above the edge, a sum on this k-mesh without the coupling is up to 30% off the converged absorption. The absorption that is given below without the coupling is the converged one.", "Some polarisation reaches 1 per μm at 1.21 eV, and at 1.39 eV all of them do, a spread of 0.17 eV. By axis, it is first reached at 1.21 eV along a, 1.39 eV along b and 1.33 eV along c.", "Up to 8 eV, the mean ε₂, smoothed by 0.1 eV, has a peak of 12 at 3.2 eV.", "Light of 589 nm lies above the direct gap, so the index there is the real part of a complex one, which we haven't tested and which can change fast with the wavelength. The mean index doesn't rise from 656 nm to 486, where it is 3.78 and 3.52, so it has no Abbe number.", "Sunlight (AM1.5G) offers 41.4 mA/cm² above the band gap of 1.17 eV, of which a film 500 nm thick on a mirror, with no reflection at its front, absorbs 37.7. With only the radiative loss of a perfect absorber with that gap, a film's efficiency would be 30.4%.", "Without the coupling, by the same functional and shift, absorption would reach 1 per μm at 1.67 eV, which is 0.29 eV above its band gap of 1.38 eV; the spread between polarisations would be 0.10 eV; at 589 nm the absorption would be 8.3 per μm and the index 4.15; a film's efficiency would be 24.1%."]}, "run_times": {"this_property": ["r²SCAN single point, 2 runs (18 atoms): 25 s (20 k-points) and 50 s (81 k-points) on 4 vCPUs (AMD EPYC).", "r²SCAN single point with band energies, 2 runs (18 atoms, 20 k-points): 19 s (bands at 25 k-points) and 44 s (bands at 55 k-points) on 16 vCPUs.", "r²SCAN single point with band energies (18 atoms, 20 k-points, bands at 14 k-points): 47 s on 4 vCPUs (AMD EPYC).", "HSE06 single point with band energies (18 atoms, 24 k-points, bands at 5 k-points): 57 s on 32 vCPUs (AMD EPYC).", "r²SCAN+SOC single point with band energies (18 atoms, 20 k-points, with a search for the band edges over many further k-points): 43 s on 16 vCPUs (AMD EPYC).", "r²SCAN+SOC single point with independent-particle optics (18 atoms, 81 k-points, 648-point k-mesh for the optics, 508 bands): 24 min on 16 vCPUs (AMD EPYC).", "r²SCAN single point with independent-particle optics (18 atoms, 81 k-points, 648-point k-mesh for the optics, 254 bands): 3.1 min on 16 vCPUs (AMD EPYC).", "r²SCAN single point with independent-particle optics (18 atoms, 40 k-points, 20-point k-mesh for the optics, 254 bands, k·p interpolation between the k-points): 4.0 min on 4 vCPUs (AMD EPYC).", "Together these used 8.7 vCPU-hours."]}}